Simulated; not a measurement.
{"formula": "MgZnO2", "space_group": "Pmc2_1", "property": "barrier to an ion's migration", "of": {"ion": "Mg", "charge": 2, "mechanism": "vacancy", "path": "the easiest that leads in all three directions"}, "method": {"name": "r²SCAN in a supercell, on paths from nudged elastic bands in the learned potential PET-MAD", "program": "The DFT code, with UPET 0.3.1 and ASE 3.30 for the paths", "known_error": "For doubly charged ions in crystals without moments we have compared only four barriers with measurements, which plain r²SCAN missed by 0.1 to 0.3 eV, three of them too low."}, "notes": ["The barrier is the least energy, above the lowest form of one isolated vacancy, at which the hops that were found join into one network in three directions. The energy to make the vacancy, its binding to other defects, and zero-point motion are left out.", "The supercell has 64 atoms and repeats every 10.0 Å, with the crystal's lattice held. The vacancy is made by removing Mg²⁺, against a uniform background charge, so no polaron goes with it.", "The potential's own values and the size corrections come from structures that the learned potential PET-MAD relaxed and DFT didn't. The potential was trained on r²SCAN, and has no notion of charge.", "Each energy has its own size correction, for the strain between the defect and its periodic copies, which the potential finds in a cell of 256 atoms. By a sum over point charges, the charge's interaction with its copies makes the barrier too high by about 1.3 eV divided by the static permittivity, which wasn't calculated.", "Fixed settings of the search for hops, unless a run says otherwise: BFGS relaxes the defect's forms to 0.015 eV/Å or for 150 steps, whichever comes first. A band starts with 5 to 9 images between its ends, and has springs of 1 eV/Å² and the improved tangent. FIRE moves it to 0.3 eV/Å or for 25 steps, and then, with its top image climbing and looser limits for the others, to 0.04 eV/Å or for 80 steps. A band that passes a resting place is split there. A top image that hasn't settled is then moved on its own, by BFGS. A hop is given up if its ends relax to other places, if over 0.12 eV/Å is left on its top image, or if an atom jumps over 2.2 Å between images. In a larger cell BFGS relaxes each form and saddle to 0.01 eV/Å or for 110 steps, with a saddle kept from moving along its band. Any band still running 120 minutes into the search is stopped, and so is any relaxation at 180 minutes.", "Fixed settings of DFT's correction of a hop: it takes up to 10 quasi-Newton steps, which start from the potential's force constants and move no atom over 0.2 Å. They end once the next is predicted to change the energy by under 0.02 eV, or 0.06 after the last that is allowed, and that change is added. A saddle whose first forces reach 0.15 eV/Å (rms) is also tested by a step off it, if any step is left.", "The remaining notes are on the crystal's structure and ground state.", "The gap in r²SCAN is typically 20 to 30% too narrow, by our tests."], "caution": "Some of these results are doubtful; see the notes after them.", "structure": {"cell": {"a": 3.265, "b": 5.614, "c": 5.153}, "sites": [["Mg", "2a", 0, 0.1706, 0], ["Zn", "2b", 0.5, 0.3329, 0.5002], ["O", "2a", 0, 0.1638, 0.6163], ["O", "2b", 0.5, 0.3324, 0.1146]], "relaxed_in": "r²SCAN", "starting_structure": "an ordered model of a disordered alloy, made by putting other elements into a structure from the Materials Project or the Crystallography Open Database and relaxing it with the learned potential PET-OMat"}, "values": {"barrier_in_all_three_directions_by_its_own_sites_alone_eV": 2.57, "hops_calculated_in_DFT": [{"between": "two Mg sites", "length_Å": 4.51, "direction": "in the bc plane", "saddle_above_the_lowest_form_eV": 2.57}], "neighbours_of_the_moving_ion": {"at_the_limiting_saddle": "3 O at 1.89 to 2.14 Å, 1 more O at 2.36 Å and 4 Zn at 2.59 to 2.63 Å", "nearest_other_atom_there": "O at 3.15 Å", "nearest_O_there_had_they_not_moved": "1.74 to 2.43 Å", "nearest_O_when_it_is_on_its_lattice_site": "4 at 1.97 Å"}, "size_correction_in_the_barrier_eV": -0.14, "by_the_learned_potential_alone": {"barrier_in_all_three_directions_by_its_own_sites_alone_eV": 2.61, "energies_along_the_limiting_hop_without_size_correction_eV": [0.0, 0.51, 1.26, 1.62, 1.98, 2.54, 2.75, 2.22, 0.9, 0.15, 0.01], "limiting_hop_bows_by_Å": 0.2}}, "ground_state": {"method": "r²SCAN", "program": "dft", "energy_above_hull_meV_per_atom": 51, "magnetic_order": "none"}, "notes_on_the_results": {"notes": ["Only hops between Mg's own sites were tried, and the limiting one is 4.51 Å long, while Zn has like sites 3.18 Å from them. A path by way of those is probably lower, so this needn't be Mg's real barrier. In three zinc-blende alloys, an ion's barrier by such long hops was 1.7 to 2.3 times that by short ones, at a composition where it had most of the sites.", "The path also needs 2 other kinds of hop, with lower saddles, which this calculation left to the potential.", "On the potential's vacancy and saddle, r²SCAN found forces of 0.11 eV/Å (rms). Relaxing them in r²SCAN moved atoms by up to 0.20 Å. That took 1 step for the vacancy and 1 step for the saddle.", "The easiest path, which crosses the crystal along a, takes 1.19 eV, by a calculation that rests partly on structures which only the potential relaxed.", "In the supercell the potential has 1.29 eV for the saddle that limits its own easiest path, and on the same structures, with no atom moved, a second potential, PET-OMat, has 1.28 eV.", "The search follows a limited number of forms and hops, and can miss a lower path. Of 8 candidate hops, 6 were followed to a saddle, and 1 of those proved to be several hops in a row."]}, "run_times": {"this_property": ["The learned potential PET-MAD, relaxations and nudged elastic bands for a vacancy's hops (63 atoms, at least 6 paths, minima and saddles relaxed again with 255 atoms): 16 min on 16 vCPUs (Intel Xeon).", "The learned potential PET-MAD, finite-difference Hessian to precondition DFT's steps, 2 runs (63 atoms): 38 to 48 s each on 4 vCPUs (AMD EPYC).", "r²SCAN single point, 4 runs (63 atoms, 1 k-point, charged cell): 13 to 15 s each on 4 vCPUs (AMD EPYC), summing to 55 s.", "Together these used 4.3 vCPU-hours."]}}